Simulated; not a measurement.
{"property": "migration barrier, by several methods", "host": "SiC", "host_structure": "4H", "defect": "interstitial Au", "charge": 1, "unpaired_electrons": 0, "definition": "The highest point of the lowest path that was found on which the guest can travel without end in at least one direction, counted from the defect's lowest form (a form is a relaxed local minimum), at a fixed charge and spin. As for diffusion in equilibrium, the path needn't pass through that form, though a guest that starts there has to get out of it first. The guest may take a host atom's site while that atom stays beside it (within 3.3 Å for the lowest form, unless the path has a lower one, and about 4.7 Å on the way, or 0.3 Å more in the larger cell). It leaves out the energy to form the defect, and any trapping at others. That path is r²SCAN's, for travel within the (0 0 1) plane. A rough first look in r²SCAN tried the charges +3, +1, 0 and −1. This one was taken as the lowest of those over part of the gap. It needn't be the stable one at a given Fermi level.", "in_every_method": "The structures are r²SCAN's, in fixed supercells on the host's r²SCAN lattice, and the other methods' values are at those. A method shares the doubts of those that it builds on. There is no zero-point, thermal or spin–orbit term, and the two functionals have no added dispersion term. The values are for supercells with no spin polarisation, and a state with opposite moments on two parts of the defect can be lower. A charged cell has a uniform background, and no correction, which would nearly cancel in a barrier.", "check_against_measurements": "Only the two functionals were set against measurements of anything like this defect. The search can miss a lower form or path, which no later method would mend, and a measured barrier can include trapping or be along a harder direction.", "methods": [{"method": "r²SCAN", "program": "dft", "how": "Plane-wave PAW DFT, on the host's r²SCAN lattice, with the supercell fixed and all atoms free. Forms were relaxed from many starts and joined by climbing-image elastic bands, in r²SCAN at 420 eV, in 96 sites with one mean-value k-point. The search then went on from its low forms and hops in 400 sites with one mean-value k-point. In all it took 178 relaxations and 141 bands in r²SCAN. r²SCAN's barrier is from single points on the deciding structures, at 520 eV with 2×2×2 k-points. Those runs were made earlier, and aren't among the times below.", "known_error": "It missed 10 loosely measured barriers of interstitials, most in nitrides, by 0.43 eV on average (at worst 1.15 too low).", "barrier_eV": 0.9}, {"method": "HSE06", "program": "dft", "how": "r²SCAN's value, plus the change from r²SCAN to HSE06 in self-consistent single points, in 96 sites at 520 eV with one mean-value k-point.", "known_error": "With its own structures it did about as well as r²SCAN on those.", "doubts": ["Some of these results are doubtful; see the notes after them."], "barrier_eV": 0.86, "notes_on_the_results": {"doubts": ["r²SCAN's value in the smaller cell, where this and the later corrections are taken, differs from the larger cell's by 0.27 eV."]}}, {"method": "RPA+ on r²SCAN's orbitals", "program": "dft", "how": "r²SCAN's value, plus the change from r²SCAN to exact exchange with random-phase correlation and a local short-range correction, evaluated once on r²SCAN's orbitals. That is for the whole cell of 96 sites at 500 eV, without the cores' correlation, at the one k-point (½, ½, 0).", "known_error": "It wasn't checked on this sort of defect, and was no nearer than r²SCAN to other guests' measured barriers. Another k-point moved its change by up to 0.24 eV in a test with a small gap, and by 0.03 or less in four others.", "barrier_eV": 0.79, "each_run_with_its_scf": ["10.5 minutes on 32 vCPUs, with 20 GiB", "10.4 minutes on 32 vCPUs, with 20 GiB"]}, {"method": "RPA+ on HSE06's orbitals", "program": "dft", "how": "HSE06's value, plus the change from HSE06 to exact exchange with random-phase correlation and a local short-range correction, evaluated once on HSE06's orbitals. That is for the whole cell of 96 sites at 500 eV, without the cores' correlation, at the one k-point (½, ½, 0).", "known_error": "It wasn't checked on this sort of defect, and was no nearer than r²SCAN to other guests' measured barriers. Other k-points moved its change by up to 0.05 eV in five hops in Si and Ge.", "barrier_eV": 0.8, "each_run_with_its_scf": ["12.3 minutes on 32 vCPUs, with 25 GiB", "14.8 minutes on 32 vCPUs, with 25 GiB"]}, {"method": "CCSD(T) embedded in RPA+", "program": "dft", "how": "The value in RPA+ on HSE06's orbitals, plus the change when coupled cluster with singles, doubles and perturbative triples replaces it for 82 electrons on and around 1 Au, 2 Si and 8 C, in the same cell and at the same k-point. It keeps about 8 to 11 virtual natural orbitals for each occupied one, with an MP2 correction for more. The rest of the crystal stays in RPA+.", "known_error": "It wasn't checked on this sort of defect, and was no nearer than r²SCAN to other guests' measured barriers. A larger region or more virtual orbitals moved it by up to 0.03 eV in five simple closed-shell hops.", "barrier_eV": 0.78, "each_run_with_its_scf_and_rpa": ["40.6 minutes on 60 vCPUs, with 49 GiB", "65.9 minutes on 60 vCPUs, with 49 GiB"]}], "warnings_in_those_runs": {"correlation_precision": "With these settings, the correlated method runs partly below double precision."}, "structures": {"about": "r²SCAN's places in the smaller cell, in Å, of the atoms near the change, at the minimum and then at the saddle, where like atoms are paired by nearness. The saddle needn't lie beside the minimum, so the arrows needn't show a single hop, and an atom's periodic image may be nearer to the guest than the place that is shown. A star marks CCSD(T)'s region.", "unit_cell_ang": [[3.078, 0.0, 0.0], [-1.539, 2.665, 0.0], [0.0, 0.0, 10.077]], "supercell_ang": [[0.0, 0.0, 10.077], [0.0, 10.661, 0.0], [-9.233, -5.33, 0.0]], "atoms": ["Au* 0.00 0.00 0.00 → 0.26 -0.80 0.44", "Si* -0.64 -1.55 1.83 → -1.10 -1.25 2.07", "Si* -0.87 0.51 -1.90 → -0.64 0.41 -1.25", "C* -0.62 -1.51 3.69 → -0.66 -1.43 3.77", "C* -0.66 2.30 -1.59 → -0.61 2.20 -1.48", "C* -2.31 -0.57 -1.59 → -2.19 -0.53 -1.50", "C* -2.16 -2.31 1.06 → -2.27 -2.30 1.11", "C* -0.65 0.38 -3.74 → -0.63 0.38 -3.95", "C* -0.68 0.40 1.80 → -0.78 0.55 1.50", "C* 0.95 -2.34 1.09 → 1.26 -2.53 0.90", "C* 1.15 -0.66 -1.57 → 1.04 -0.55 -1.61", "Si 0.98 -2.38 -0.84 → 1.06 -2.50 -0.98", "Si -0.62 2.30 -3.47 → -0.61 2.19 -3.38", "Si -2.30 -0.60 -3.47 → -2.20 -0.54 -3.39", "Si 1.02 1.34 1.83 → 0.91 1.33 1.82", "C 2.50 0.36 1.09 → 2.46 0.37 1.07", "Si 0.98 -0.56 -3.41 → 0.95 -0.55 -3.45", "Si -0.63 0.37 3.73 → -0.65 0.42 4.24", "Si 2.48 -1.43 1.71 → 2.57 -1.47 1.68", "Si 2.56 0.36 -0.84 → 2.53 0.39 -0.86", "Si -3.69 -1.41 1.69 → -3.79 -1.41 1.71", "Si -2.18 -2.35 4.22 → -2.21 -2.34 4.30", "Si -2.26 1.31 1.77 → -2.30 1.37 1.75", "Si -2.15 -4.10 1.69 → -2.18 -4.08 1.72", "Si 0.94 -2.34 4.24 → 0.93 -2.33 4.19", "Si 0.94 -4.11 1.71 → 0.93 -4.12 1.68", "C -3.69 -1.41 3.59 → -3.71 -1.40 3.60", "Si -2.18 3.06 -0.84 → -2.16 3.05 -0.82", "Si -3.73 0.37 -0.84 → -3.70 0.37 -0.83", "Si -2.15 -2.30 -0.84 → -2.13 -2.29 -0.81", "Si 0.92 3.02 -0.84 → 0.94 3.03 -0.82", "C -0.61 -3.18 -1.45 → -0.59 -3.22 -1.47", "C -2.25 1.31 3.66 → -2.22 1.30 3.64", "C -3.70 0.36 1.05 → -3.73 0.37 1.06", "C -3.69 2.14 -1.46 → -3.66 2.14 -1.46"]}, "run_times": ["r²SCAN single point, in the DFT code, 2 runs (97 atoms): 8 to 9 s each on 16 vCPUs (AMD EPYC).", "HSE06 single point, in the DFT code, 2 runs (97 atoms): 34 to 37 s each on 16 vCPUs (AMD EPYC).", "RPA+ single point on r²SCAN's orbitals, in the DFT code, 2 runs (97 atoms): 626 to 632 s each on 32 vCPUs (AMD EPYC).", "RPA+ single point on HSE06's orbitals, in the DFT code, 2 runs (97 atoms): 742 to 889 s each on 32 vCPUs (AMD EPYC).", "CCSD(T) within RPA+ single point on HSE06's orbitals, in the DFT code, 2 runs (97 atoms): 2,436 to 3,954 s each on 60 vCPUs (AMD EPYC, Intel Xeon)."]}